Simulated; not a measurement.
{"material": "Hf0.25Zr0.75O2 with Al on 6.25% of the cation sites and compensating vacancies on 1.56% of the O sites, stress-free", "series": ["Fluorite oxides with 2 Al on cation sites and 1 anion vacancy, in a cell of 32 formula units, stress-free: the host changes", "Hf0.25Zr0.75O2 with 2 X on cation sites and 1 anion vacancy, in a cell of 32 formula units, stress-free: the element X changes", "Hf0.25Zr0.75O2 with 2n Al on cation sites and n anion vacancies, in a cell of 32 formula units, stress-free: the number n changes"], "method": "Plane-wave PAW DFT in our DFT code, with static nuclei, in a neutral periodic cell of 32 formula units, Zr23Hf7Al2O63. Structures were searched with the learned potential PET-MAD, which also proposed the steps, and relaxed on r²SCAN+rVV10's forces at the k-point (¼, ¼, ¼). Values in r²SCAN, PBEsol and LDA are each relaxed again in that functional, on its own lattice, and HSE06's are single points on the r²SCAN+rVV10 structures. Energies, gaps and charges are taken on four k-points that include Γ, after a search for lower electronic states, which also tries spin in the main method, and in the others if the gap is narrow. A gap is between the last filled and the first empty level there, a defect's included. The smooth cutoff is centred at 570 eV, or 510 eV in HSE06. The cell's edges are free and its angles held, but for the monoclinic phase's own. The polar phase's long axis is a, its polar and spacer layers alternate along b, and its polar axis is c. Space groups are those of the pure oxides. Each phase was tested for a plateau by relaxing its atoms further, towards 0.001 eV/Å, and then its cell if they moved, and any fall of over 0.5 meV per formula unit was kept. The cations are in one fixed quasi-random arrangement. Coordinations are Hoppe's effective ones, with their weighted bond lengths. PET-MAD tried each compensating vacancy or guest anion on each site in turn, separately in each stress-free phase. The search for the tetragonal phase leans against forms in which Hf and Zr lose their eighth bond, and of two searches for a sevenfold phase, one that keeps it whole is preferred to one that half collapses. Two cells' levels are lined up by the mean electrostatic potential at their O atoms. There is no vibrational, surface or interface energy.", "known_errors": ["The checks against measurements give mean differences, for r²SCAN+rVV10 unless another method is named. Our marks were set beforehand. A value's is in brackets, and changes between compositions or stresses have to be within 50% of their size, with 80% going the right way.", "The polar phase's lattice constants, against measured ones of HfO2 with Ce, Y or Zr and of ZrO2: 0.6% off on 16 values (mark 1%). This met our marks.", "The HSE06 gap, against a film of Hf0.5Zr0.5O2: 6% too high on 1 value (mark 10%). This met our marks.", "The tetragonal phase's energy over the monoclinic's at 0 K, against the heats of that change in hot HfO2 and ZrO2: 28% too high on 2 values (mark 30%); the change is 98% off. This missed our marks.", "Whether the dopants with which one lab found a high remanent polarisation (Y, La, Sr, Ba, Nd, Sm and Er) favour polar over monoclinic HfO2, at 6.25%, more than those with a low one (Al, Ga, In, Mg, Co and Ni): 42 of 42 pairs go the right way. This met our marks. The order within either group wasn't tested.", "Which way HfO2's phases move with more Y, Sr, Ba, Mg or Ce, against experiment: 5 of 6 go the right way. This met our marks. The wrong one is Mg's.", "Other dopants weren't checked, nor the effects of vacancies or strain.", "VASP's r²SCAN+rVV10 differs by 6% on 23 energies (of 36 meV per formula unit on average).", "In undoped crystals, on 33 energies (of 47 meV per formula unit on average), the differences from the RPA are 6% for r²SCAN+rVV10, 33% for r²SCAN, 13% for PBEsol, 35% for LDA and 50% for HSE06.", "A doped cell's stress-free phases are searched twice, the second time harder. So a lower form may remain.", "Another quasi-random arrangement of the dopants changed 84 energies between phases by 24% on average, and 28 meV per formula unit at most."], "energy_over_the_polar_phase_meV_per_formula_unit": {"monoclinic (P2₁/c)": {"r²SCAN+rVV10": -30.7, "r²SCAN": -47.1, "PBEsol": -48.5, "LDA": -34.4, "HSE06": -61.1, "methods_agree_on_the_sign": "yes"}, "antipolar orthorhombic (Pbca)": {"r²SCAN+rVV10": 4.7, "r²SCAN": 9.4, "PBEsol": 4.7, "LDA": 2.7, "HSE06": 12.5, "methods_agree_on_the_sign": "yes"}, "tetragonal (P4₂/nmc)": {"r²SCAN+rVV10": 5.1, "r²SCAN": 7.9, "PBEsol": 6.9, "LDA": -5.1, "HSE06": 9.7, "methods_agree_on_the_sign": "no"}}, "lowest_of_these": {"r²SCAN+rVV10": "monoclinic", "r²SCAN": "monoclinic", "PBEsol": "monoclinic", "LDA": "monoclinic", "HSE06": "monoclinic"}, "r²SCAN+rVV10_over_the_polar_phase_in_two_other_quasi_random_arrangements_searched_once_meV_per_formula_unit": [{"monoclinic": -34.7, "antipolar": -23.4, "tetragonal": 11.8}, {"monoclinic": -38.1, "antipolar": -5.7, "tetragonal": -3.0}], "changes": {"from": "Hf0.25Zr0.75O2, stress-free", "the monoclinic (P2₁/c) phase's energy over the polar phase's, in meV per formula unit": {"r²SCAN+rVV10": 5.7, "r²SCAN": 5.8, "PBEsol": 6.0, "LDA": 7.3, "HSE06": 2.8, "methods_agree_on_the_sign": "yes"}, "the antipolar orthorhombic (Pbca) phase's energy over the polar phase's, in meV per formula unit": {"r²SCAN+rVV10": 20.0, "r²SCAN": 20.9, "PBEsol": 17.3, "LDA": 17.2, "HSE06": 21.5, "methods_agree_on_the_sign": "yes"}, "the tetragonal (P4₂/nmc) phase's energy over the polar phase's, in meV per formula unit": {"r²SCAN+rVV10": -35.2, "r²SCAN": -35.4, "PBEsol": -31.3, "LDA": -29.7, "HSE06": -33.1, "methods_agree_on_the_sign": "yes"}, "the polar phase's gap, in eV": {"r²SCAN+rVV10": -0.44, "r²SCAN": -0.41, "PBEsol": -0.36, "LDA": -0.36, "HSE06": -0.45, "methods_agree_on_the_sign": "yes"}, "the polar phase's last filled and first empty levels, in eV": {"HSE06": [0.05, -0.4]}}, "phases": {"polar orthorhombic (Pca2₁)": {"search": "PET-MAD relaxed 91 starts, of which 90 kept this phase, and r²SCAN+rVV10 refined 15.", "r²SCAN+rVV10": {"a_b_c_A": [5.249, 5.032, 5.062], "volume_per_cation_site_A3": 33.42, "by_element": {"Al": {"coordination": 4.9, "bond_A": 1.894, "bader_charge_e": 2.59}, "Zr": {"coordination": 6.5, "bond_A": 2.137, "bader_charge_e": 2.69}, "Hf": {"coordination": 6.6, "bond_A": 2.124, "bader_charge_e": 2.73}, "O": {"coordination": 3.3, "bond_A": 2.115, "bader_charge_e": -1.37}}, "mean_anion_shifts_from_fluorite_A": {"tetragonal_along_a": 0.353, "polar_along_c": 0.227, "antipolar_along_c": 0.236}, "rms_shift_from_the_pure_phase_A": 0.18}, "r²SCAN": {"a_b_c_A": [5.269, 5.043, 5.074]}, "PBEsol": {"a_b_c_A": [5.236, 5.025, 5.052]}, "LDA": {"a_b_c_A": [5.184, 4.989, 5.013]}, "gap_eV": {"r²SCAN+rVV10": 4.05, "r²SCAN": 4.07, "PBEsol": 3.59, "LDA": 3.61, "HSE06": 5.17}, "lowest_sites_found": [{"what": "anion vacancy", "bonded_sites": ["Al", "Zr", "Zr"], "nearest_dopant_A": 2.1}]}, "monoclinic (P2₁/c)": {"search": "PET-MAD relaxed 91 starts, of which 91 kept this phase, and r²SCAN+rVV10 refined 13.", "r²SCAN+rVV10": {"a_b_c_A": [5.304, 5.125, 5.164], "angles_deg": [90.0, 90.0, 99.3], "volume_per_cation_site_A3": 34.63, "by_element": {"Al": {"coordination": 5.2, "bond_A": 1.921, "bader_charge_e": 2.59}, "Zr": {"coordination": 6.5, "bond_A": 2.13, "bader_charge_e": 2.68}, "Hf": {"coordination": 6.7, "bond_A": 2.127, "bader_charge_e": 2.72}, "O": {"coordination": 3.3, "bond_A": 2.115, "bader_charge_e": -1.36}}}, "r²SCAN": {"a_b_c_A": [5.326, 5.142, 5.169], "angles_deg": [90.0, 90.0, 99.4]}, "PBEsol": {"a_b_c_A": [5.289, 5.117, 5.163], "angles_deg": [90.0, 90.0, 99.5]}, "LDA": {"a_b_c_A": [5.235, 5.074, 5.13], "angles_deg": [90.0, 90.0, 99.5]}, "gap_eV": {"r²SCAN+rVV10": 4.18, "r²SCAN": 4.21, "PBEsol": 3.64, "LDA": 3.62, "HSE06": 5.27}, "last_filled_and_first_empty_levels'_shifts_from_the_polar_phase_eV": {"HSE06": [0.05, 0.15]}, "lowest_sites_found": [{"what": "anion vacancy", "bonded_sites": ["Al", "Zr", "Zr"], "nearest_dopant_A": 2.1}]}, "antipolar orthorhombic (Pbca)": {"search": "PET-MAD relaxed 91 starts, of which 91 kept this phase, and r²SCAN+rVV10 refined 15.", "r²SCAN+rVV10": {"a_b_c_A": [5.219, 5.01, 5.069], "volume_per_cation_site_A3": 33.14, "by_element": {"Al": {"coordination": 4.8, "bond_A": 1.907, "bader_charge_e": 2.59}, "Zr": {"coordination": 6.7, "bond_A": 2.143, "bader_charge_e": 2.69}, "Hf": {"coordination": 6.8, "bond_A": 2.131, "bader_charge_e": 2.73}, "O": {"coordination": 3.3, "bond_A": 2.121, "bader_charge_e": -1.37}}}, "r²SCAN": {"a_b_c_A": [5.229, 5.023, 5.083]}, "PBEsol": {"a_b_c_A": [5.212, 5.001, 5.059]}, "LDA": {"a_b_c_A": [5.172, 4.964, 5.017]}, "gap_eV": {"r²SCAN+rVV10": 4.18, "r²SCAN": 4.2, "PBEsol": 3.66, "LDA": 3.66, "HSE06": 5.31}, "last_filled_and_first_empty_levels'_shifts_from_the_polar_phase_eV": {"HSE06": [-0.02, 0.13]}, "lowest_sites_found": [{"what": "anion vacancy", "bonded_sites": ["Al", "Zr", "Zr"], "nearest_dopant_A": 2.1}]}, "tetragonal (P4₂/nmc)": {"search": "PET-MAD relaxed 91 starts, of which 91 kept this phase, and r²SCAN+rVV10 refined 18.", "r²SCAN+rVV10": {"a_b_c_A": [5.189, 5.057, 5.057], "volume_per_cation_site_A3": 33.17, "by_element": {"Al": {"coordination": 4.0, "bond_A": 1.824, "bader_charge_e": 2.58}, "Zr": {"coordination": 6.5, "bond_A": 2.144, "bader_charge_e": 2.69}, "Hf": {"coordination": 6.3, "bond_A": 2.119, "bader_charge_e": 2.73}, "O": {"coordination": 3.1, "bond_A": 2.11, "bader_charge_e": -1.37}}, "rms_shift_from_the_pure_phase_A": 0.17, "share_of_Hf_and_Zr_with_eight_bonds_of_those_that_vacancies_allow": 0.95}, "r²SCAN": {"a_b_c_A": [5.216, 5.069, 5.07]}, "PBEsol": {"a_b_c_A": [5.169, 5.048, 5.048]}, "LDA": {"a_b_c_A": [5.097, 5.008, 5.01]}, "gap_eV": {"r²SCAN+rVV10": 4.34, "r²SCAN": 4.35, "PBEsol": 3.9, "LDA": 3.96, "HSE06": 5.48}, "last_filled_and_first_empty_levels'_shifts_from_the_polar_phase_eV": {"HSE06": [-0.13, 0.18]}, "lowest_sites_found": [{"what": "anion vacancy", "bonded_sites": ["Al", "Hf", "Zr", "Zr"], "nearest_dopant_A": 2.4}]}, "non-polar orthorhombic (Pbcn)": {"search": "PET-MAD relaxed 171 starts, of which 42 kept this phase, and r²SCAN+rVV10 refined 8.", "not_found": "In r²SCAN+rVV10 it relaxed to a structure nearer to the tetragonal phase. It ended 0.29 Å rms from the pure tetragonal phase, with 1 atom over 0.7 Å from its sites, and 10% of the way to the antipolar phase. That end lies at +2.7 meV per formula unit from the polar phase."}}, "r²SCAN+rVV10_structure_of_the_polar_phase": {"cell_A": [[10.497, 0.0, 0.0], [0.0, 10.065, 0.0], [0.0, 0.0, 10.123]], "fractional_positions": {"Al": "0.9997 0.0013 0.0062; 0.2183 0.4958 0.2695", "Zr": "0.0141 0.0055 0.5014; 0.9881 0.2374 0.2442; 0.0216 0.5077 0.0054; 0.0110 0.5023 0.5034; 0.9993 0.7481 0.2497; 0.9827 0.7462 0.7497; 0.2355 0.0096 0.2430; 0.2433 0.0098 0.7470; 0.2665 0.2600 0.0189; 0.2640 0.2420 0.4992; 0.2328 0.5095 0.7454; 0.2711 0.7288 0.0136; 0.5064 0.0113 0.9973; 0.5129 0.0077 0.4960; 0.5135 0.5071 0.4948; 0.4915 0.7430 0.2490; 0.4772 0.7424 0.7415; 0.7359 0.0098 0.2435; 0.7665 0.2404 0.4992; 0.7433 0.5074 0.2492; 0.7360 0.5100 0.7461; 0.7714 0.7494 0.9983; 0.7637 0.7419 0.4963", "Hf": "0.9850 0.2311 0.7589; 0.2614 0.7323 0.4862; 0.4870 0.2509 0.2520; 0.4808 0.2475 0.7521; 0.5254 0.5119 0.9960; 0.7292 0.0089 0.7485; 0.7647 0.2428 0.9983", "O": "0.1385 0.1468 0.1293; 0.1148 0.1368 0.3786; 0.1375 0.1452 0.6326; 0.0961 0.0873 0.8815; 0.0755 0.4041 0.1805; 0.1826 0.4052 0.4270; 0.0664 0.4042 0.6818; 0.1824 0.4086 0.9207; 0.1582 0.6235 0.1389; 0.1113 0.6305 0.3759; 0.1328 0.6431 0.6246; 0.1184 0.6587 0.8839; 0.0867 0.8941 0.1254; 0.1684 0.8890 0.3965; 0.0756 0.9044 0.6721; 0.3893 0.1190 0.1286; 0.3630 0.1033 0.3760; 0.3853 0.1071 0.6290; 0.3501 0.1248 0.8792; 0.3202 0.3619 0.1885; 0.4364 0.3348 0.4329; 0.3190 0.3456 0.6751; 0.4356 0.3488 0.9302; 0.4094 0.6272 0.1083; 0.3553 0.5981 0.3571; 0.3812 0.6076 0.6152; 0.3672 0.6082 0.8694; 0.3308 0.8532 0.1663; 0.4273 0.8374 0.4227; 0.3142 0.8441 0.6576; 0.3874 0.8694 0.9016; 0.6366 0.1465 0.1227; 0.6145 0.1436 0.3723; 0.6335 0.1443 0.6246; 0.6031 0.1428 0.8748; 0.5732 0.4111 0.1756; 0.6837 0.4079 0.4271; 0.5678 0.4109 0.6782; 0.6888 0.4108 0.9247; 0.6519 0.6416 0.1236; 0.6154 0.6403 0.3726; 0.6312 0.6450 0.6214; 0.6142 0.6504 0.8721; 0.5728 0.9068 0.1659; 0.6766 0.9056 0.4192; 0.5649 0.9082 0.6730; 0.6702 0.9072 0.9222; 0.8921 0.0986 0.1122; 0.8648 0.1045 0.3707; 0.8865 0.1048 0.6236; 0.8463 0.1194 0.8655; 0.8227 0.3389 0.1742; 0.9324 0.3387 0.4232; 0.8225 0.3417 0.6770; 0.9412 0.3369 0.9334; 0.9010 0.6134 0.1278; 0.8659 0.6080 0.3759; 0.8823 0.6087 0.6258; 0.8679 0.6105 0.8771; 0.8279 0.8450 0.1767; 0.9303 0.8433 0.4229; 0.8175 0.8457 0.6723; 0.9306 0.8608 0.9193"}}, "run_times": ["one phase's search with PET-MAD, and its r²SCAN+rVV10 relaxations in our DFT code, 20 runs (95 atoms): 397 to 3,571 s each on 8 vCPUs (AMD EPYC 9755, Intel Xeon).", "tighter r²SCAN+rVV10 relaxations of the phases in our DFT code, 12 runs (95 atoms): 49 to 84 s each on 8 vCPUs (AMD EPYC 9755).", "r²SCAN+rVV10 single points in our DFT code, with a search for lower electronic states and Bader charges (95 atoms): 1,940 s on 8 vCPUs (AMD EPYC 9755).", "the phases, bands and saddle relaxed again in r²SCAN, in our DFT code, with steps from PET-MAD (95 atoms): 1,604 s on 8 vCPUs (AMD EPYC 9755).", "tighter r²SCAN relaxations of the phases in our DFT code (95 atoms): 229 s on 8 vCPUs (AMD EPYC 9755).", "r²SCAN single points in our DFT code, with a search for lower electronic states (95 atoms): 782 s on 8 vCPUs (AMD EPYC 9755).", "the phases, bands and saddle relaxed again in PBEsol, in our DFT code, with steps from PET-MAD (95 atoms): 1,215 s on 8 vCPUs (AMD EPYC 9755).", "tighter PBEsol relaxations of the phases in our DFT code (95 atoms): 189 s on 8 vCPUs (AMD EPYC 9755).", "PBEsol single points in our DFT code, with a search for lower electronic states (95 atoms): 195 s on 8 vCPUs (AMD EPYC 9755).", "the phases, bands and saddle relaxed again in LDA, in our DFT code, with steps from PET-MAD (95 atoms): 1,181 s on 8 vCPUs (AMD EPYC 9755).", "tighter LDA relaxations of the phases in our DFT code (95 atoms): 184 s on 8 vCPUs (AMD EPYC 9755).", "LDA single points in our DFT code, with a search for lower electronic states (95 atoms): 155 s on 8 vCPUs (AMD EPYC 9755).", "HSE06 single points in our DFT code, with a search for lower electronic states, 3 runs (95 atoms): 12 to 59 s each on one H100.", "r²SCAN+rVV10 single points in our DFT code, with a search for lower electronic states, 2 runs (95 atoms): 241 to 256 s each on 8 vCPUs (AMD EPYC 9755, Intel Xeon 6975P-C)."]}